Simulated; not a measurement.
{"material": "HfO2 with La on 3.12% of the cation sites, Y on 3.12% of the cation sites and compensating vacancies on 1.56% of the O sites, stress-free", "wanted": "its permittivity, stiffness and piezoelectric constants", "series": ["HfO2 with 1 La on cation sites, 1 X on cation sites and 1 anion vacancy, in a cell of 32 formula units, stress-free: the element X changes", "Fluorite oxides with 1 La on cation sites, 1 Y on cation sites and 1 anion vacancy, in a cell of 32 formula units, stress-free: the host changes", "HfO2 with n La on cation sites, n Y on cation sites and n anion vacancies, in a cell of 32 formula units, stress-free: the number n changes"], "method": "Plane-wave PAW DFT in our DFT code, at 0 K, in a neutral periodic cell of 32 formula units, Hf30LaYO63, with a smooth cutoff centred at 570 eV (510 in HSE06). Structures were searched with the learned potential PET-MAD, and relaxed on the forces of r²SCAN+rVV10. The cations are in one fixed quasi-random arrangement. Vacancies and guest anions are on the lowest sites that a search of each stress-free phase found. The search for the tetragonal phase leans against forms in which Hf and Zr lose their eighth bond, so such a form can lie lower. The cell's edges are relaxed and its angles held, but for the monoclinic one. Values in r²SCAN, PBEsol, LDA and HSE06 are each relaxed again in that functional, on its own lattice. Gaps are between the last filled and the first empty level on four k-points that include Γ, after a search for lower electronic states. Optical permittivities and Born charges are by perturbation theory, on k-points that our DFT code refines. The ions' harmonic response, the stiffness and the Berry phases are by finite differences on the k-point (¼, ¼, ¼), and in HSE06 on those four points.", "definitions": "Permittivities are relative and at fixed strain, stiffnesses are at fixed field, and piezoelectric constants are the proper ones. All are those of one domain, with no part from moving walls, hopping defects or a change of phase. Axes 1, 2 and 3 are x, y and z, which lie along or near each cell's a, b and c. In the polar phase a is the long axis, and c points along the polarisation as counted from the fluorite structure. The tetragonal phase has a cell like the fluorite's, and its fourfold axis is that of its largest shift, which is usually a. d33f is along c, with the plane across it clamped. A mean is a third of the trace. The effective polar frequency is that at which one vibration with all the Born charges' strength would give the ions' part of the permittivity. The shifts are means along axis 3, for a field or a strain along it, and linearity is tested only there. Coordinations are Hoppe's effective ones.", "known_errors": ["Mean errors of r²SCAN+rVV10 against measurements at room temperature, with marks that were set beforehand: monoclinic and polar fluorites' static permittivity, 17% on 4 values (mark 25%); bulk yttria-stabilised zirconia's static permittivity, 21% on 4 values (mark 20%) and 44% on 1 change with doping, which misses; doped tetragonal and cubic films' static permittivity, 41% on 6 values (mark 25%), which misses; yttria-stabilised zirconia's optical permittivity, 9% on 1 value (mark 10%).", "For HfO2 and its alloys alone, the sizes were off by these amounts: static permittivity −31 to +145% (8 values).", "For ZrO2 and its alloys alone, the sizes were off by these amounts: static permittivity −11 to +27% (6 values); optical permittivity +9% (1 value).", "Laboratories differ by up to about half on these permittivities. Stiffnesses, piezoelectric constants, strained films and uncompensated vacancies weren't checked against measurements.", "Against denser k-meshes, in one or two doped cells, the semilocal permittivities, stiffnesses and e33 moved by 0.2% at most, and the shears' e by under 2%, but the one k-point splits tetragonal HfO2's two equal principal values by up to 6%.", "In 16 polar cells VASP, along our DFT code's patterns of shifts, differed on average by 2.9% in the ions' part of ε33, 3.7% in e33 and 0.6% in C33.", "In 3 doped hafnias, the standard deviation between two or three quasi-random arrangements was 0 to 2% in the monoclinic phase's mean static permittivity, 1 to 5% in the polar one's, 18 to 39% in the tetragonal one's and 7 to 43% in e33.", "In 5 doped zirconias, the standard deviation between two or three quasi-random arrangements was 0 to 1% in the monoclinic phase's mean static permittivity, 1 to 10% in the polar one's, 2 to 7% in the tetragonal one's and 3 to 32% in e33."], "doubts": ["Some of these results are doubtful; see the notes after them."], "phases": {"polar orthorhombic (Pca2₁)": {"mean_static_permittivity": {"r²SCAN+rVV10": 21.4, "r²SCAN": 22.1, "PBEsol": 22.7, "LDA": 21.5, "HSE06": 21.4}, "static_permittivity_11_22_33": {"r²SCAN+rVV10": [19.3, 22.4, 22.5], "r²SCAN": [19.9, 23.3, 23.2], "PBEsol": [20.5, 24.2, 23.4], "LDA": [19.5, 23.0, 22.1], "HSE06": [19.1, 22.3, 22.6]}, "mean_optical_permittivity": {"r²SCAN+rVV10": 4.7, "r²SCAN": 4.67, "PBEsol": 5.1, "LDA": 5.12, "HSE06": 4.38}, "e33_C_per_m2": {"r²SCAN+rVV10": -1.49, "r²SCAN": -1.35, "PBEsol": -1.41, "LDA": -1.56, "HSE06": -1.36}, "e31_C_per_m2": {"r²SCAN+rVV10": -1.44, "r²SCAN": -1.69, "PBEsol": -1.4, "LDA": -1.14, "HSE06": -1.72}, "e32_C_per_m2": {"r²SCAN+rVV10": -1.58, "r²SCAN": -1.57, "PBEsol": -1.51, "LDA": -1.49, "HSE06": -1.52}, "e15_C_per_m2": {"r²SCAN+rVV10": -0.22, "r²SCAN": -0.28, "PBEsol": -0.21, "LDA": -0.13, "HSE06": -0.3}, "e24_C_per_m2": {"r²SCAN+rVV10": 0.57, "r²SCAN": 0.56, "PBEsol": 0.62, "LDA": 0.65, "HSE06": 0.48}, "d33_pm_per_V": {"r²SCAN+rVV10": -2.5, "r²SCAN": -1.9, "PBEsol": -2.4, "LDA": -3.0, "HSE06": -1.9}, "d31_pm_per_V": {"r²SCAN+rVV10": -2.0, "r²SCAN": -3.2, "PBEsol": -2.1, "LDA": -0.9, "HSE06": -3.5}, "d32_pm_per_V": {"r²SCAN+rVV10": -2.6, "r²SCAN": -2.4, "PBEsol": -2.5, "LDA": -2.5, "HSE06": -2.1}, "d15_pm_per_V": {"r²SCAN+rVV10": -2.4, "r²SCAN": -3.4, "PBEsol": -2.5, "LDA": -1.5, "HSE06": -3.7}, "d24_pm_per_V": {"r²SCAN+rVV10": 6.1, "r²SCAN": 6.1, "PBEsol": 7.1, "LDA": 7.1, "HSE06": 5.2}, "d33f_pm_per_V": {"r²SCAN+rVV10": -3.93, "r²SCAN": -3.55, "PBEsol": -3.87, "LDA": -4.15, "HSE06": -3.5}, "C11_C22_C33_GPa": {"r²SCAN+rVV10": [388, 382, 381], "r²SCAN": [366, 382, 384], "PBEsol": [369, 367, 366], "LDA": [404, 384, 378], "HSE06": [359, 390, 390]}, "C23_C13_C12_GPa": {"r²SCAN+rVV10": [124, 115, 148], "r²SCAN": [123, 107, 138], "PBEsol": [121, 114, 144], "LDA": [129, 129, 161], "HSE06": [124, 103, 136]}, "C44_C55_C66_GPa": {"r²SCAN+rVV10": [94, 90, 126], "r²SCAN": [91, 84, 121], "PBEsol": [86, 83, 118], "LDA": [91, 92, 127], "HSE06": [93, 82, 120]}, "Hill_bulk_and_shear_moduli_GPa": {"r²SCAN+rVV10": [214, 111], "r²SCAN": [207, 108], "PBEsol": [206, 104], "LDA": [222, 111], "HSE06": [207, 109]}, "gap_eV": {"r²SCAN+rVV10": 3.96, "r²SCAN": 4.0, "PBEsol": 3.48, "LDA": 3.46, "HSE06": 5.06}, "lattice_constants_A": {"r²SCAN+rVV10": [5.251, 5.034, 5.077], "r²SCAN": [5.267, 5.047, 5.094], "PBEsol": [5.247, 5.034, 5.075], "LDA": [5.2, 4.993, 5.03], "HSE06": [5.264, 5.052, 5.096]}, "what_explains_them_in_r²SCAN+rVV10": {"volume_per_cation_site_A3": 33.55, "density_g_per_cm3": 10.194, "by_element": {"La": {"coordination": 6.3, "bond_A": 2.398, "bader_charge_e": 2.12, "mean_born_charge_e": 4.24, "shift_against_O_pm_per_MV_per_cm": 0.86, "shift_against_O_pm_per_percent_of_strain": -2.22}, "Hf": {"coordination": 6.7, "bond_A": 2.129, "bader_charge_e": 2.73, "mean_born_charge_e": 5.18, "shift_against_O_pm_per_MV_per_cm": 0.73, "shift_against_O_pm_per_percent_of_strain": -1.04}, "Y": {"coordination": 6.8, "bond_A": 2.263, "bader_charge_e": 2.25, "mean_born_charge_e": 3.99, "shift_against_O_pm_per_MV_per_cm": 0.8, "shift_against_O_pm_per_percent_of_strain": -1.62}, "O": {"coordination": 3.4, "bond_A": 2.134, "bader_charge_e": -1.37, "mean_born_charge_e": -2.6}}, "largest_shear_stress_that_the_held_shape_leaves_GPa": 0.3, "anions'_mean_polar_shift_A": 0.281, "vacancies'_and_guest_anions'_sites": [{"what": "anion vacancy", "bonded_sites": ["Hf", "Hf", "La"], "nearest_dopant_A": 2.0}], "effective_polar_frequency_per_cm": 303, "ions'_part_of_the_permittivity_33": {"linear": 17.8, "between fields of ±1 MV/cm": 17.8}, "with_the_ions_clamped": {"e33_C_per_m2": 0.58, "C33_GPa": 437}, "ions'_part_of_e33_C_per_m2": {"linear": -2.06, "between strains of ±0.5%": -2.07}}}, "tetragonal (P4₂/nmc)": {"mean_static_permittivity": {"r²SCAN+rVV10": 29.0, "r²SCAN": 30.5, "PBEsol": 31.2, "LDA": 27.9, "HSE06": 29.8}, "static_permittivity's_principal_values": {"r²SCAN+rVV10": [21.5, 31.6, 33.8], "r²SCAN": [21.9, 32.2, 37.4], "PBEsol": [22.9, 33.8, 36.9], "LDA": [21.9, 29.7, 32.2], "HSE06": [21.3, 30.7, 37.3]}, "mean_optical_permittivity": {"r²SCAN+rVV10": 4.71, "r²SCAN": 4.68, "PBEsol": 5.11, "LDA": 5.14, "HSE06": 4.39}, "Hill_bulk_and_shear_moduli_GPa": {"r²SCAN+rVV10": [174, 49]}, "gap_eV": {"r²SCAN+rVV10": 4.73, "r²SCAN": 4.72, "PBEsol": 4.18, "LDA": 4.18, "HSE06": 5.88}, "lattice_constants_A": {"r²SCAN+rVV10": [5.092, 5.09, 5.168], "r²SCAN": [5.105, 5.102, 5.19], "PBEsol": [5.089, 5.088, 5.163], "LDA": [5.047, 5.046, 5.108], "HSE06": [5.105, 5.102, 5.186]}, "share_of_Hf_and_Zr_with_eight_bonds_of_those_that_vacancies_allow": {"r²SCAN+rVV10": 0.34, "r²SCAN": 0.27, "PBEsol": 0.34, "LDA": 0.34, "HSE06": 0.3}, "what_explains_them_in_r²SCAN+rVV10": {"volume_per_cation_site_A3": 33.49, "density_g_per_cm3": 10.212, "by_element": {"La": {"coordination": 7.9, "bond_A": 2.483, "bader_charge_e": 2.15, "mean_born_charge_e": 4.2, "shift_against_O_pm_per_MV_per_cm": 0.63}, "Hf": {"coordination": 6.6, "bond_A": 2.132, "bader_charge_e": 2.73, "mean_born_charge_e": 5.21, "shift_against_O_pm_per_MV_per_cm": 0.67}, "Y": {"coordination": 7.9, "bond_A": 2.314, "bader_charge_e": 2.26, "mean_born_charge_e": 3.98, "shift_against_O_pm_per_MV_per_cm": 0.71}, "O": {"coordination": 3.4, "bond_A": 2.141, "bader_charge_e": -1.37, "mean_born_charge_e": -2.61}}, "largest_shear_stress_that_the_held_shape_leaves_GPa": 0.8, "anions'_mean_tetragonal_shift_along_a_b_c_A": [0.07, 0.02, 0.19], "vacancies'_and_guest_anions'_sites": [{"what": "anion vacancy", "bonded_sites": ["Hf", "Hf", "Hf", "La"], "nearest_dopant_A": 2.1}], "effective_polar_frequency_per_cm": 251, "ions'_part_of_the_permittivity_33": {"linear": 17.3, "between fields of ±1 MV/cm": 17.3}}}, "monoclinic (P2₁/c)": {"mean_static_permittivity": {"r²SCAN+rVV10": 17.7, "r²SCAN": 18.1, "PBEsol": 18.7, "LDA": 17.8, "HSE06": 17.5}, "static_permittivity's_principal_values": {"r²SCAN+rVV10": [14.9, 18.6, 19.6], "r²SCAN": [15.3, 19.0, 20.1], "PBEsol": [15.7, 19.5, 20.8], "LDA": [14.9, 18.6, 19.9], "HSE06": [15.1, 18.2, 19.2]}, "mean_optical_permittivity": {"r²SCAN+rVV10": 4.55, "r²SCAN": 4.51, "PBEsol": 4.91, "LDA": 4.95, "HSE06": 4.23}, "Hill_bulk_and_shear_moduli_GPa": {"r²SCAN+rVV10": [176, 97]}, "gap_eV": {"r²SCAN+rVV10": 4.02, "r²SCAN": 4.07, "PBEsol": 3.53, "LDA": 3.48, "HSE06": 5.17}, "lattice_constants_A": {"r²SCAN+rVV10": [5.278, 5.111, 5.21], "r²SCAN": [5.314, 5.136, 5.209], "PBEsol": [5.29, 5.119, 5.201], "LDA": [5.231, 5.07, 5.166], "HSE06": [5.323, 5.15, 5.2]}, "what_explains_them_in_r²SCAN+rVV10": {"angles_deg": [90.0, 90.0, 99.0], "volume_per_cation_site_A3": 34.7, "density_g_per_cm3": 9.855, "by_element": {"La": {"coordination": 5.8, "bond_A": 2.359, "bader_charge_e": 2.13, "mean_born_charge_e": 4.32, "shift_against_O_pm_per_MV_per_cm": 0.67}, "Hf": {"coordination": 6.6, "bond_A": 2.125, "bader_charge_e": 2.72, "mean_born_charge_e": 5.11, "shift_against_O_pm_per_MV_per_cm": 0.52}, "Y": {"coordination": 6.8, "bond_A": 2.25, "bader_charge_e": 2.24, "mean_born_charge_e": 3.93, "shift_against_O_pm_per_MV_per_cm": 0.46}, "O": {"coordination": 3.4, "bond_A": 2.131, "bader_charge_e": -1.36, "mean_born_charge_e": -2.57}}, "largest_shear_stress_that_the_held_shape_leaves_GPa": 0.2, "vacancies'_and_guest_anions'_sites": [{"what": "anion vacancy", "bonded_sites": ["Hf", "Hf", "La"], "nearest_dopant_A": 2.1}], "effective_polar_frequency_per_cm": 335, "ions'_part_of_the_permittivity_33": {"linear": 13.9, "between fields of ±1 MV/cm": 13.9}}}}, "changes": {"from": "HfO2, stress-free", "the polar phase's mean static permittivity": {"r²SCAN+rVV10": 0.5, "r²SCAN": 0.5, "PBEsol": 0.4, "LDA": 0.4, "HSE06": 0.6, "methods_agree_on_the_sign": "yes"}, "the polar phase's e33, in C/m²": {"r²SCAN+rVV10": -0.09, "r²SCAN": -0.08, "PBEsol": -0.07, "LDA": -0.09, "HSE06": -0.06, "methods_agree_on_the_sign": "yes"}, "the polar phase's d33 with its plane clamped, in pm/V": {"r²SCAN+rVV10": -0.51, "r²SCAN": -0.45, "PBEsol": -0.45, "LDA": -0.51, "HSE06": -0.39, "methods_agree_on_the_sign": "yes"}, "the tetragonal phase's mean static permittivity": {"r²SCAN+rVV10": -50.6, "r²SCAN": -91.6, "PBEsol": -54.2, "LDA": -28.3, "HSE06": -51.5, "methods_agree_on_the_sign": "yes"}, "the monoclinic phase's mean static permittivity": {"r²SCAN+rVV10": 0.4, "r²SCAN": 0.5, "PBEsol": 0.5, "LDA": 0.3, "HSE06": 0.5, "methods_agree_on_the_sign": "yes"}}, "r²SCAN+rVV10_structure_of_the_polar_phase": {"cell_A": [[10.502, 0.0, 0.0], [0.0, 10.067, 0.0], [0.0, 0.0, 10.154]], "fractional_positions": {"La": "0.9972 0.0119 0.9993", "Hf": "0.9824 0.9888 0.5013; 0.0144 0.7570 0.7521; 0.0158 0.7555 0.2495; 0.9833 0.4852 0.9984; 0.9815 0.4946 0.5017; 0.0145 0.2625 0.7433; 0.0099 0.2680 0.2697; 0.7647 0.9895 0.7464; 0.7651 0.9885 0.2504; 0.7358 0.7613 0.0017; 0.7328 0.7591 0.4992; 0.7654 0.4921 0.2487; 0.7288 0.2582 0.9984; 0.7289 0.2555 0.4992; 0.4817 0.9893 0.0012; 0.4812 0.9873 0.5009; 0.5179 0.7593 0.7529; 0.5161 0.7580 0.2505; 0.4885 0.4941 0.9992; 0.4837 0.4893 0.4992; 0.5159 0.2564 0.7468; 0.5158 0.2568 0.2499; 0.2645 0.9863 0.7526; 0.2646 0.9878 0.2550; 0.2356 0.7528 0.9999; 0.2316 0.7574 0.5016; 0.2668 0.4939 0.7459; 0.2670 0.4906 0.2484; 0.2522 0.2646 0.9887; 0.2349 0.2563 0.4981", "Y": "0.7616 0.4925 0.7498", "O": "0.8653 0.8569 0.8731; 0.8812 0.8513 0.6246; 0.8674 0.8548 0.3768; 0.8784 0.8457 0.1304; 0.9408 0.5895 0.8269; 0.8193 0.5920 0.5567; 0.9352 0.5843 0.3157; 0.8147 0.5836 0.0657; 0.8762 0.3395 0.8815; 0.8834 0.3514 0.6202; 0.8645 0.3548 0.3778; 0.8864 0.3491 0.1295; 0.9297 0.0893 0.7866; 0.8106 0.0826 0.5541; 0.9382 0.0861 0.3051; 0.8039 0.0935 0.0736; 0.6141 0.9030 0.8775; 0.6297 0.8925 0.6250; 0.6149 0.8936 0.3757; 0.6311 0.8953 0.1266; 0.6794 0.6723 0.8266; 0.5676 0.6562 0.5722; 0.6831 0.6600 0.3178; 0.5661 0.6607 0.0724; 0.6104 0.3874 0.8777; 0.6246 0.3869 0.6191; 0.6159 0.3942 0.3724; 0.6346 0.3933 0.1250; 0.6809 0.1591 0.8167; 0.5640 0.1534 0.5703; 0.6812 0.1592 0.3183; 0.5559 0.1606 0.0689; 0.3688 0.8540 0.8770; 0.3798 0.8547 0.6275; 0.3662 0.8515 0.3772; 0.3846 0.8559 0.1263; 0.4345 0.5903 0.8202; 0.3176 0.5892 0.5678; 0.4318 0.5866 0.3163; 0.3154 0.5827 0.0684; 0.3703 0.3588 0.8678; 0.3811 0.3525 0.6211; 0.3652 0.3533 0.3708; 0.3875 0.3560 0.1213; 0.4217 0.0960 0.8276; 0.3138 0.0892 0.5741; 0.4304 0.0885 0.3213; 0.2935 0.0877 0.0722; 0.1253 0.8819 0.8713; 0.1299 0.8965 0.6249; 0.1156 0.8922 0.3771; 0.1414 0.8784 0.1326; 0.1860 0.6570 0.8189; 0.0677 0.6588 0.5735; 0.1844 0.6560 0.3241; 0.0725 0.6452 0.0768; 0.1241 0.3944 0.8750; 0.1343 0.3926 0.6242; 0.1182 0.3992 0.3764; 0.1303 0.3544 0.1223; 0.1671 0.1487 0.8390; 0.0649 0.1629 0.5598; 0.1788 0.1579 0.3178"}}, "notes_on_the_results": {"doubts": ["In every method the tetragonal cell has distorted with the cell's own period, and only 27 to 34% of the Hf and Zr that could have eight bonds keep them. That can halve its permittivity."]}, "run_times": ["one phase's search with PET-MAD, and its r²SCAN+rVV10 relaxations in our DFT code, 6 runs (95 atoms): 522 to 2,894 s each on 8 vCPUs (AMD EPYC, Intel Xeon).", "r²SCAN+rVV10 relaxations and responses to fields and strains, for 3 phases, in our DFT code (95 atoms): 4,245 s on 16 vCPUs (AMD EPYC).", "the phases relaxed again in r²SCAN, in our DFT code, with steps from PET-MAD (95 atoms): 166 s on 8 vCPUs (AMD EPYC).", "r²SCAN relaxations and responses to fields and strains, for 3 phases, in our DFT code (95 atoms): 9,627 s on 16 vCPUs (Intel Xeon).", "the phases relaxed again in PBEsol, in our DFT code, with steps from PET-MAD (95 atoms): 221 s on 8 vCPUs (AMD EPYC).", "PBEsol relaxations and responses to fields and strains, for 3 phases, in our DFT code (95 atoms): 2,086 s on 16 vCPUs (AMD EPYC).", "the phases relaxed again in LDA, in our DFT code, with steps from PET-MAD (95 atoms): 154 s on 8 vCPUs (AMD EPYC).", "LDA relaxations and responses to fields and strains, for 3 phases, in our DFT code (95 atoms): 1,428 s on 16 vCPUs (AMD EPYC).", "HSE06 relaxations and responses to fields and strains, for 3 phases, in our DFT code (95 atoms): 518 s on one H100."]}